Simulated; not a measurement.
{"formula": "BaYCuTe3", "space_group": "Cmcm", "property": "large polarons", "method": {"name": "r²SCAN+rVV10, by Fröhlich's model and Feynman's solution of it, from the band masses, the Born charges and the vibrations at Γ, with the response to a field in r²SCAN", "program": "dft", "known_error": "In our tests on six simple semiconductors and halides, the electrons' coupling lay within 20% of the value that follows from measurements in five (listed by Devreese, arXiv:cond-mat/0004497) and was half of it in CuCl (whose measured phonon we took from memory), and holes, edges of d or f bands and compounds of Pb, Bi or Po weren't tested."}, "notes": ["Spin–orbit coupling is left out. Where an edge is made of the levels of Te, other than s levels, it can change that carrier's mass severalfold, and the other values change with the mass.", "Masses are in electron masses, at the polar phonons' energy from each band edge, and α is the Fröhlich coupling. The model leaves out short-range forces, which can trap a carrier whatever its α.", "Here k is in the reciprocal vectors of the cell that is given.", "The remaining notes are on the crystal's structure and ground state.", "r²SCAN+rVV10 puts Cu's and Ag's filled d levels too high, so such a compound's gap is typically 0.6 to 1.1 eV too narrow, and can close.", "With spin–orbit coupling a gap in r²SCAN+rVV10 is usually too narrow, so it needn't be nearer the real one than the gap without."], "caution": "Some of these results are doubtful; see the notes after them.", "structure": {"cell": {"a": 4.41, "b": 14.79, "c": 11.355}, "sites": [["Ba", "4c", 0, 0.2507, 0.25], ["Y", "4a", 0, 0, 0], ["Cu", "4c", 0, 0.5334, 0.25], ["Te", "4c", 0, 0.9306, 0.25], ["Te", "8f", 0, 0.3625, 0.5613]], "relaxed_in": "r²SCAN+rVV10", "starting_structure": "a measured one from the Crystallography Open Database"}, "values": {"electron_frohlich_coupling": 1.22, "electron_polaron_binding_meV": 22, "electron_polaron_mass_m_e": 0.64, "hole_frohlich_coupling": 1.07, "hole_polaron_binding_meV": 20, "hole_polaron_mass_m_e": 0.45, "mean_longitudinal_polar_phonon_meV": 18}, "ground_state": {"method": "r²SCAN+rVV10", "program": "dft", "energy_above_hull_meV_per_atom": 0, "magnetic_order": "none"}, "notes_on_the_results": {"notes": ["ε∞ is 8.12 and ε₀ is 15.5, and 1/ε∞ − 1/ε₀, as a mean over directions, is 0.0585. The longitudinal polar modes that screen most lie between 11 and 24 meV.", "Electrons, at the zone-boundary point k = (0, 1, 0): the conductivity mass is 0.51, and α uses ⟨√m⟩² = 0.55. Summed over the polar modes, α is 1.22, and with a mean phonon of 18 meV the length √(ħ/2mω) is 19.6 Å. The polaron is bound by 22.4 meV, and its mass is 0.64.", "Holes, at Γ: the conductivity mass is 0.36, and α uses ⟨√m⟩² = 0.42. Summed over the polar modes, α is 1.07, and with a mean phonon of 18 meV the length √(ħ/2mω) is 22.4 Å. The polaron is bound by 19.6 meV, and its mass is 0.45. With the band's anisotropy, the coupling is taken to add to the polaron's mass as α = 1.27 would in a round band. By direction and band, the masses run from about 0.17 to 0.75 or more, so one mass stands for them only roughly.", "With so narrow a calculated gap, ε∞ and a light band's mass can be far off, and the polarons' values with them."]}, "run_times": {"this_property": ["r²SCAN+rVV10 finite-difference Γ-point phonons with their ground state (12 atoms, 80 k-points): 2.2 min on 16 vCPUs (AMD EPYC).", "r²SCAN DFPT permittivity and Born charges with their ground state (12 atoms, 80 k-points, 605-point k-mesh for the density and further k-points of its own for the field's response): 2.6 min on 16 vCPUs (AMD EPYC).", "r²SCAN+rVV10 single point with band energies, 2 runs (12 atoms, 80 k-points, bands at 56 k-points): 13 to 15 s each on 16 vCPUs (AMD EPYC).", "Together these used 83 vCPU-minutes."]}}